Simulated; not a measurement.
{"formula": "Ir2GeAs", "space_group": "Pmc2_1", "property": "plasma frequency and Fermi velocity", "method": {"name": "r²SCAN", "program": "The DFT code and BoltzTraP2 26.3.1", "known_error": "In our tests on 28 metals, its plasma frequencies missed the measured ones by 13% in the median and were mostly too high, most of all in the magnets Fe and FeSn, at 1.7 and 2.6 times the measured."}, "notes": ["BoltzTraP2 interpolated the bands from 275 irreducible k-points. The sums over the Fermi surface are at 300 K, without spin–orbit coupling. The plasma frequency is Drude's, unscreened. All electrons are taken to have one mean free path λ, which isn't calculated. Correlations that make electrons heavier are left out."], "values": {"plasma_frequency_eV": 3.7, "rms_fermi_velocity_1e5_m_per_s": 7.13, "resistivity_times_mean_free_path_1e-16_ohm_m2": 26.2, "lowest_plasma_frequency_eV": 2.62, "highest_plasma_frequency_eV": 4.87, "resistivity_times_mean_free_path_along_best_axis_1e-16_ohm_m2": 15.0, "resistivity_times_mean_free_path_along_worst_axis_1e-16_ohm_m2": 53.0}, "structure": {"cell": {"a": 3.683, "b": 6.147, "c": 5.565}, "sites": [["Ir", "2a", 0, 0.0432, 0], ["Ir", "2b", 0.5, 0.4492, 0.02], ["Ge", "2a", 0, 0.3412, 0.708], ["As", "2b", 0.5, 0.1692, 0.3294]], "relaxed_in": "r²SCAN", "starting_structure": "a calculated one from the Open Quantum Materials Database"}, "ground_state": {"method": "r²SCAN", "program": "dft", "energy_above_hull_meV_per_atom": 45, "magnetic_order": "none"}, "notes_on_the_results": {"notes": ["The plasma frequency is 4.87 eV along a, 3.22 along b and 2.62 along c, with a root mean square of 3.70. On their own k-mesh, these sums have 0.16 states per eV and atom at the Fermi level.", "The resistivity times λ is 15.0 × 10⁻¹⁶ Ω m² along a, 34.7 along b and 53.0 along c, with a harmonic mean of 26.2."]}, "run_times": {"this_property": ["r²SCAN single point with band energies (8 atoms, 400 k-points, bands at 105 k-points): 15 s on 4 vCPUs (AMD EPYC).", "r²SCAN single point with band energies, 2 runs (8 atoms, 400 k-points): 11 s (bands at 275 k-points) and 15 s (bands at 320 k-points) on 16 vCPUs (AMD EPYC).", "BoltzTraP2, band interpolation and Boltzmann transport, 2 runs (8 atoms, 4 bands): 7 s (105 irreducible k-points) and 7 s (275 irreducible k-points) on 4 vCPUs (AMD EPYC).", "Together these used 8.9 vCPU-minutes."]}}